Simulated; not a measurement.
{"formula": "Cs2MnSiSe4", "space_group": "Fddd", "property": "refractive index and optical absorption", "method": {"name": "r²SCAN+rVV10 by independent particles, moved to HSE06's gap, without excitons, local fields, phonons or spin–orbit coupling", "program": "dft", "known_error": "We have no test on magnets, and in our tests on 54 other crystals with direct gaps over 1.2 eV, it missed the refractive index measured below the gap by 3% on average."}, "notes": ["In a magnet one shift for all transitions is crude, and those within an ion's own shell, which colour many such crystals, are missing.", "The onsets share the error of HSE06's gap. In our tests on eight chalcogenides of divalent manganese, HSE06 missed the measured gap by 0.3 eV on average, and was about 1 eV too narrow in the one oxide.", "The remaining notes are on the crystal's structure and ground state.", "Without a U, the gap in r²SCAN+rVV10 of a compound with moments on an open d shell can be several times too narrow.", "r²SCAN+rVV10 can choose the wrong magnetic order, or give one to a crystal that really has none."], "caution": "Some of these results are doubtful; see the notes after them.", "values": {"refractive_index_at_long_wavelengths": 2.06, "electronic_permittivity": 4.23, "refractive_index_at_589_nm": 2.14, "refractive_index_at_589_nm_by_polarisation": {"along a": 2.22, "along b": 2.09, "along c": 2.09}, "birefringence_at_long_wavelengths": 0.115, "birefringence_at_589_nm": 0.134, "abbe_number": 18, "onset_of_direct_absorption_at_1_per_μm_eV": 3.42, "onset_above_band_gap_eV": 0.23, "onset_of_direct_absorption_at_10_per_μm_eV": 4.22, "direct_absorption_at_589_nm_per_μm": 0, "efficiency_of_an_ideal_solar_cell_0.5_μm_thick_by_direct_absorption_percent": 1.6}, "structure": {"origin_choice": 2, "cell": {"a": 6.105, "b": 13.837, "c": 25.278}, "sites": [["Cs", "16g", 0.125, 0.125, 0.3025], ["Mn", "8a", 0.125, 0.125, 0.125], ["Si", "8b", 0.125, 0.125, 0.625], ["Se", "32h", 0.0957, 0.2808, 0.8232]], "relaxed_in": "r²SCAN+rVV10", "starting_structure": "a calculated one from the Alexandria database"}, "ground_state": {"method": "r²SCAN+rVV10", "program": "dft", "energy_above_hull_meV_per_atom": 14, "magnetic_order": "antiferromagnetic"}, "notes_on_the_results": {"notes": ["Every transition is moved up by 0.84 eV, which makes the least direct gap 3.27 eV, as in HSE06. The band gap in HSE06 is 3.19 eV, and without phonons nothing is absorbed between the two.", "The transition across r²SCAN+rVV10's least direct gap is weak: its Kane energy 2|p|²/m is 0.18 eV, as a mean over polarisations (0.00 along a, 0.13 along b and 0.39 along c). The first transition at that point whose mean Kane energy is 1 eV or more lies 0.84 eV higher.", "Some polarisation reaches 1 per μm at 3.32 eV, and at 3.76 eV all of them do, a spread of 0.44 eV. By axis, it is first reached at 3.68 eV along a, 3.37 eV along b and 3.33 eV along c.", "Up to 10 eV, the mean ε₂, smoothed by 0.1 eV, has peaks of 5.8 at 6.4 eV and 6.8 at 7.8 eV.", "Sunlight (AM1.5G) offers 1.1 mA/cm² above the band gap of 3.19 eV, of which a film 500 nm thick on a mirror, with no reflection at its front, absorbs 0.6 by direct transitions. With only the radiative loss of a perfect absorber with that gap, a film's efficiency would be 1.6%.", "The order of its spins splits polarisations that the given structure makes alike, so the spread of the onsets is unsure, and the birefringence may owe something to that order."]}, "run_times": {"this_property": ["HSE06 single point with band energies (32 atoms, 6 k-points, bands at 8 k-points, spin-polarised): 3.1 min on 32 vCPUs (Intel Xeon).", "r²SCAN+rVV10 single point with independent-particle optics (32 atoms, 48 k-points, 405 bands, k·p interpolation between the k-points, spin-polarised): 8.5 min on 16 vCPUs (Intel Xeon).", "r²SCAN+rVV10 single point with independent-particle optics (32 atoms, 48 k-points, 1 k-point for the optics, 83 empty bands, spin-polarised): 5.3 min on 16 vCPUs (Intel Xeon).", "Together these used 5.3 vCPU-hours."]}}